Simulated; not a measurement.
{"property": "how strain changes a point defect's energies", "host": "fcc Pt", "formula": "Pt", "defect": "S on a site of Pt", "symbol": "S_Pt", "method": "Plane-wave PAW DFT, in a supercell of 108 sites with 6×6×6 k-points, Methfessel–Paxton smearing of 0.2 eV and the defect's own symmetry, at 0 K and without vibrations, dispersion or spin–orbit coupling. It started on that site and was rattled and relaxed, and no other site was searched. PBEsol relaxed the atoms to 0.005 eV/Å without strain, and to 0.01 at each strain of the series. r²SCAN and RPBE each moved the atoms again, without strain. Each method has its own lattice and elastic constants, and its cutoff's middle is 390 eV in PBEsol, 570 eV in r²SCAN and 390 eV in RPBE. Each relaxed cell was searched for lower electronic states of that symmetry. A strained one starts from the unstrained structure and magnetic order, so another form may come lower under strain. Dipoles come from the stress less the perfect supercell's, averaged over the defect's own symmetry.", "known_error": "On about 4×4×4 k-points the main method (PBEsol, or RPBE in Fe, Co and Ni) missed 63 measured volumes of solutes and vacancies in elemental metals by just over 25% of their mean size on average, with every clear sign right, which narrowly fails a mark that was set beforehand. It was worst in iron and for both vacancies that were checked, whose contractions came out about twice the measured ones. No compound was checked. The series' departures from straight lines depend on the k-mesh, and are unsure.", "definitions": "Strain and stress are positive in tension. The conventional cell's a lies along x and its b in the plane of x and y, and tensors are listed as xx, yy, zz, yz, xz and xy. The elastic dipole is minus the formation energy's slope in the strain, with the atoms' chemical potentials fixed. The relaxation volume is that energy's slope in the pressure, where 1 Å³ is 6.24 meV/GPa. It's the crystal's change of volume at a fixed number of sites. An atom's listed neighbours are only its nearest, and may leave out bonds that are over about a tenth longer. Under biaxial strain the crystal is a film on the named plane with a free face, and under uniaxial stress a bar along the named direction with free sides, both by linear elasticity. Slopes are for the printed orientation under each equivalent plane or direction. The series takes at each sign the one that lowers the energy most, as if the defect could turn.", "notes": ["r²SCAN has no value for the defect, since the perfect supercell fell into another electronic state.", "At a biaxial strain of -2% in PBEsol, the defect may have changed its form, as an atom moved 0.34 Å.", "At a uniaxial strain of -1% in PBEsol, the defect may have changed its form, as an atom moved 0.41 Å."], "host_crystal": {"space_group": "Fm-3m", "a_b_c_Å": {"PBEsol": [3.918, 3.918, 3.918], "r²SCAN": [3.94, 3.94, 3.94], "RPBE": [3.992, 3.992, 3.992]}, "volume_per_atom_Å3": {"PBEsol": 15.03, "r²SCAN": 15.29, "RPBE": 15.91}, "bulk_modulus_GPa": {"PBEsol": 288, "r²SCAN": 272, "RPBE": 231}, "elastic_constants_in_PBEsol_GPa": {"C11": 359, "C12": 253, "C44": 76}}, "structure_in_PBEsol": {"point_group_within_0.04_Å": "3m", "in_words": "One S has 3 Pt at 2.30 Å, and lies 0.67 Å from a site of Pt, which in the perfect crystal has 12 neighbours at a mean 2.77 Å.", "nearest_atoms_Å": ["S 0.00 0.00 0.00", "Pt 1.60 1.60 -0.43", "Pt 1.60 -0.43 1.60", "Pt -0.43 1.60 1.60"]}, "Bader_charges_and_volumes_in_PBEsol": "S +0.04 e and 12.7 Å³", "elastic_dipole_eV": {"PBEsol": [3.5, 3.5, 3.5, -0.2, -0.2, -0.2], "RPBE": [4.9, 4.9, 4.9, -0.5, -0.5, -0.5]}, "relaxation_volume_Å3": {"PBEsol": 2.0, "RPBE": 3.4}, "slopes_of_the_formation_energy": {"meV_per_%_of_biaxial_strain": {"(1 1 1)": {"PBEsol": -36, "RPBE": -59}, "(1 -1 -1), (1 1 -1), (1 -1 1)": {"PBEsol": -25, "RPBE": -29}}, "meV_per_%_of_strain_under_uniaxial_stress": {"[1 0 0], [0 1 0], [0 0 1]": {"PBEsol": -6, "RPBE": -8}}}, "agreement_of_the_methods": "Each of the defect's volumes and slopes has 2 methods. Of the 4 that aren't close to zero, they agree on every sign, and their range is a median 32% of the largest size.", "series_in_PBEsol": {"hydrostatic_pressure": {"volume_change_%": [-1.5, 0.0, 1.5], "pressure_GPa": [4.5, 0.0, -4.13], "defect": {"change_in_formation_energy_meV": [47, 0, -59], "mean_distance_from_S_to_its_3_nearest_Pt_Å": [2.312, 2.303, 2.293]}}, "biaxial_strain_on_(1 1 1)_unless_another_is_named": {"strain_%": [-2.0, -1.0, 0.0, 1.0, 2.0], "stress_GPa": [-8.05, -3.65, 0.0, 3.17, 6.1], "volume_change_per_unit_strain": 0.78, "defect": {"plane": ["(1 -1 -1)", "(1 -1 -1)", null, "(1 1 1)", "(1 1 1)"], "change_in_formation_energy_meV": [9, 15, 0, -43, -105], "mean_distance_from_S_to_its_3_nearest_Pt_Å": [2.35, 2.336, 2.303, 2.287, 2.269]}}, "uniaxial_stress_along_[1 0 0]_unless_another_is_named": {"strain_%": [-1.0, 0.0, 1.0], "stress_GPa": [-1.44, 0.0, 1.56], "volume_change_per_unit_strain": 0.17, "defect": {"change_in_formation_energy_meV": [-17, 0, -13], "mean_distance_from_S_to_its_3_nearest_Pt_Å": [2.393, 2.303, 2.307]}}}, "run_times": ["PBEsol relaxation, in the DFT code (108 atoms): 523 s on 32 vCPUs (Intel Xeon).", "PBEsol relaxation and search for lower states of the perfect supercell, in the DFT code (108 atoms): 134 s on 32 vCPUs (AMD EPYC).", "PBEsol relaxation and search for lower states, in the DFT code (108 atoms): 1,153 s on 32 vCPUs (Intel Xeon).", "PBEsol relaxations and searches for lower states under strain of the perfect supercell, in the DFT code, 4 runs (108 atoms): 250 to 913 s each on 32 vCPUs (AMD EPYC, Intel Xeon).", "PBEsol relaxations and searches for lower states under strain, in the DFT code, 3 runs (108 atoms): 1,228 to 2,790 s each on 32 vCPUs (AMD EPYC).", "PBEsol relaxations and searches for lower states under strain, in the DFT code, in which at least one calculation stopped for want of memory, 2 runs (108 atoms): 1,023 to 2,697 s each on 32 vCPUs (Intel Xeon).", "r²SCAN relaxation and search for lower states of the perfect supercell, in the DFT code (108 atoms): 487 s on 32 vCPUs (Intel Xeon).", "r²SCAN relaxation and search for lower states, in the DFT code, in which at least one calculation stopped for want of memory (108 atoms): 1,376 s on 32 vCPUs (Intel Xeon).", "r²SCAN relaxation and search for lower states, in the DFT code (108 atoms): 2,695 s on 32 vCPUs (AMD EPYC).", "RPBE relaxation and search for lower states of the perfect supercell, in the DFT code (108 atoms): 155 s on 32 vCPUs (AMD EPYC).", "RPBE relaxation and search for lower states, in the DFT code (108 atoms): 1,939 s on 32 vCPUs (Intel Xeon)."]}